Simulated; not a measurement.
{"film": "amorphous In–Ga–Zn oxide (In:Ga:Zn = 3:1:2)", "defect": "one added H", "series": "Added H atoms in amorphous In–Ga–Zn oxide (In:Ga:Zn = 3:1:2), from site to site", "method": "Plane-wave PAW DFT in our DFT code, at the one k-point (¼, ¼, ¼) and at the film's own fixed lattice. r²SCAN found the structures, with the middle of a smooth cutoff at 330 eV in the searches and then at 540 eV. HSE06, DD-PBE0 and HISS are single points at those structures, at 510 eV. DD-PBE0 has 1/ε∞ = 0.26 of exact exchange, by the film's calculated ε∞, and HISS is a double range-separated hybrid. An even number of electrons was relaxed without spin, and then tested for a lower magnetic state in r²SCAN, but in the hybrids only at saddles with a narrow gap. \"HSE06, relaxed\" is no single point, but has each structure converged again in HSE06. At each charge DFT relaxed starting structures about the site, and for a full shell that stayed there a learned potential proposed more. The lowest form at the site was taken, which needn't be the lowest in the cell. Where hops were searched, it then settled, step by step, into any lower minimum that it reaches with its electrons kept, either over less than 0.2 eV or, if that minimum is no hop away, by a way no higher than its lowest hop. Values are for the settled form unless they say otherwise. H was searched throughout one sphere, of radius 3.5 Å about an O, so its forms lie at different places. At +1 it's a hydroxyl. At −1 it was searched as H⁻ on metal, and separately as a hydroxyl beside two electrons that metals trap within 4.2 Å of the H, and a level takes the lower of those in each method unless it says otherwise. That second search mostly began by drawing two metals together as the O between them made way. It had no learned potential, hops or settling, so how fast its form arises is unknown, and charge 0 wasn't started from it. A hop moves an O or H by over 1.5 Å to another site, or changes what an H is bonded to. It keeps any trapped electrons at every minimum and saddle on its way, and in r²SCAN has a barrier back of at least 0.15 eV. Its barrier is r²SCAN's highest saddle over the start, with no zero-point energy or correction for images. Where it has several, those within 0.1 eV of that one were tested too, and some lower ones, as where its prefactor is large. Its rate adds the waiting time over any of them that lengthens the wait by a quarter or more in some method. An untested one may still be the slowest. A rate is along that one way, and counts no time in any minimum but the start. A hop's end may fall further. A single hop may be undone, so these aren't the activation energies of diffusion. Climbing-image nudged elastic bands (NEBs) ran towards the likeliest neighbouring minima. A saddle was sought at each hump, and any that converged was relaxed down both sides, until saddles, or NEBs with no hump, joined the two ends, or a few rounds had run. The lowest hops found are given, with each sort of end in turn. Rates are from harmonic transition-state theory with quantum modes and no thermal expansion, times Skodje and Truhlar's tunnelling factor for a parabolic barrier. A prefactor is one saddle's rate divided by exp(−barrier/kT), so it includes the zero-point energy, which the barrier leaves out. Every method's rate has r²SCAN's prefactor, in which any other mode within 15 cm⁻¹ of zero counts as 15. The modes are the whole cell's, at the lower cutoff. Structures and charges are r²SCAN's. In, Ga and Zn count as bonded to O within 2.65, 2.35 and 2.5 Å, and to H within 2.45, 2.2 and 2.25. A bond to O is broken or made if it passes that by 0.15 Å on both sides. Coordinates are in Å from the O, the vacant site, the H or the middle of two H.", "film's_making": "The film is modelled by 7 cubic, periodic and stoichiometric cells of 168 atoms, with no surface and no hydrogen of their own. A learned potential cooled each from a melt, at 10 K/ps from 1,900 to 700 K, at no pressure. 1 more of this film's cells was dropped for beginning to crystallise. r²SCAN relaxed the cells to zero pressure, though a cube keeps a shear stress of about 1 GPa, and aged them: it put a vacancy (neutral, and +2) or a proton at each O, or a hydride beside each metal atom, relaxed, undid that and relaxed again, and kept any form that was over 0.04 eV lower with no O–O or metal–metal bond. A wider search can still find lower ones. A sputtered or ALD film isn't made so, and its structure may differ.", "known_errors": "At 34 sites r²SCAN's search was repeated with twice the effort and another seed. Of their 50 lowest barriers, 37 stayed within 0.05 eV. The rest moved by a median of 24%, and three several-fold, mostly as the defect began in another form. At the full cutoff and with opposite finite differences, 12 hops' r²SCAN prefactors moved by 0.08 of a decade (root mean square; 20%), but the harmonic approximation itself wasn't tested. Converged again in cells eight times as large, in r²SCAN at the lower cutoff, 61 barriers moved by 0.10 eV (root mean square; 12% of their mean), and most where the defect rearranges the film widely. Nine more had saddles whose filled level lay over r²SCAN's conduction edge or within 0.3 eV of it, and at least four of those ionised. Even with their electrons kept at the defect, the nine fell by 25% on average (17% in HSE06 at those structures), and two by over 75%. At the same structures, 31 r²SCAN barriers differed in VASP by 0.05 eV (root mean square; 6%). Against the RPA at the same structures, 36 barriers of defects with H were on average 12% lower in r²SCAN, and 7 to 8% in HSE06 and DD-PBE0, while HISS's scattered by 12%. For 24 of bare vacancies, the root mean square difference was 5% in HSE06 and DD-PBE0, 10% in r²SCAN and 14% in HISS. ", "lab_check": "We found no measurement of single hops in a film, or of H⁻'s, so only H⁺'s long-range diffusion was tested. For H⁺ in crystalline In₂O₃, HSE06's diffusivity at 450 °C was 6 times the measured one, within our bar of 30 times, but its activation energy was 44% (0.21 eV) too high, which misses our bar of 25%. In amorphous InGaZnO₄, HSE06's diffusivity (a geometric mean of eight cells) was off from four measured ones by a factor of 12 (from the logarithms' root mean square), within the bar of 30, being about 12 times too low at 100 °C and 19 times too high at 400. Its activation energy was 54% (0.44 eV) over the slope through those four, which misses the bar of 25%, and the other methods' were 46 to 68% over. The search was widened after the first comparison, in which HSE06 had a factor of 14 and 61%. The four are from one study, by way of a later paper's figure, of films rich in H whose ratio we took to be 1:1:1, and don't lie on one line: deuterium's slope up to 200 °C is 0.89 eV, and H's from 300 °C is 1.29. In crystalline ZnO, where we set no bar as measured slopes disagree, HSE06's diffusivity at 300 °C was about 85 times two measured ones, which traps may lower. Models of films' anneals and transistors' drift that were built on like calculations have missed their tests against measurements.", "cell": {"atoms": "In36 Ga12 Zn24 O96", "side_Å": 13.04, "film's_density_g/cm³": 6.19}, "site": "cell 3, site 135, an O that was chosen at random, apart from its cell's others", "charges": [{"charge": "+1", "start": {"hydrogen_is": "a hydroxyl", "hydrogen": [{"nearest_O_Å": 0.979, "next_O_Å": 1.8, "between_those_O_Å": 2.63, "nearest_O's_metals": "Zn at 2.14 Å (5 O), In at 2.15 Å (6 O), In at 2.57 Å (6 O)", "Bader_charge_e": 0.59}]}, "search": "17 relaxations at neighbouring places, 20 NEBs and 19 saddles", "hops": [{"hop": "the proton moves to another O", "saddles_on_the_way": 2, "H_moves_Å": [3.41], "film's_change": {"furthest_move": "In by 0.46 Å", "bonds_made": "1 In–O"}, "saddle": {"its_unstable_mode_moves_most": "H", "hydrogen": [{"nearest_O_Å": 0.985, "next_O_Å": 1.93, "between_those_O_Å": 2.73, "nearest_O's_metals": "Ga at 1.92 Å (4 O), In at 2.18 Å (5 O), Zn at 2.22 Å (4 O)", "Bader_charge_e": 0.61}], "atoms_within_3.5_Å_of_the_moving_H_xyz": "H 0.00 0.00 0.00; O -0.63 0.76 0.02; O 1.84 -0.28 -0.51; O -0.51 -1.97 0.62; Zn 1.07 1.56 1.20; Ga -1.40 0.56 -1.72; In 0.83 -1.97 -1.28; O -1.04 -1.17 -2.02; In -2.23 0.03 1.30; O 2.05 2.40 -0.21; O 2.15 0.47 2.38; O -0.41 1.63 -2.80; In 2.88 -1.12 1.20; O -1.29 -0.37 3.05; O -0.20 2.57 2.25; Zn -0.47 -2.26 2.57", "imaginary_wavenumber_cm⁻¹": 194}, "end": {"hydrogen_is": "a hydroxyl", "hydrogen": [{"nearest_O_Å": 0.982, "next_O_Å": 1.81, "between_those_O_Å": 2.77, "nearest_O's_metals": "In at 2.16 Å (6 O), In at 2.27 Å (6 O), In at 2.36 Å (5 O)", "Bader_charge_e": 0.59}]}, "end_over_the_start_eV": {"r²SCAN": 0.58, "HSE06": 0.66, "DD-PBE0": 0.66, "HISS": 0.68, "HSE06, relaxed": 0.65}, "barrier_eV": {"r²SCAN": 0.94, "HSE06": 1.01, "DD-PBE0": 1.01, "HISS": 1.05, "HSE06, relaxed": 1.01}, "barrier's_range_across_methods": {"eV": 0.1, "percent_of_their_mean": 10}, "zero-point_change_eV": -0.02, "rates": {"100 °C": {"prefactor_THz": 11.0, "log10_of_the_rate_per_second": {"r²SCAN": 0.3, "HSE06": -0.6, "DD-PBE0": -0.7, "HISS": -1.1, "HSE06, relaxed": -0.5}, "range_in_decades": 1.4, "H's_rate_over_D's": 1.2}, "250 °C": {"prefactor_THz": 10.0, "log10_of_the_rate_per_second": {"r²SCAN": 3.9, "HSE06": 3.3, "DD-PBE0": 3.3, "HISS": 2.9, "HSE06, relaxed": 3.3}, "range_in_decades": 1.0, "H's_rate_over_D's": 1.2}, "400 °C": {"prefactor_THz": 10.0, "log10_of_the_rate_per_second": {"r²SCAN": 5.9, "HSE06": 5.4, "DD-PBE0": 5.4, "HISS": 5.2, "HSE06, relaxed": 5.5}, "range_in_decades": 0.8, "H's_rate_over_D's": 1.2}}}, {"hop": "the proton moves to another O", "saddles_on_the_way": 1, "H_moves_Å": [2.4], "film's_change": {"furthest_move": "O by 0.41 Å"}, "saddle": {"its_unstable_mode_moves_most": "H", "hydrogen": [{"nearest_O_Å": 1.171, "next_O_Å": 1.3, "between_those_O_Å": 2.43, "nearest_O's_metals": "Ga at 1.81 Å (4 O), In at 2.15 Å (6 O)", "Bader_charge_e": 0.61}], "atoms_within_3.5_Å_of_the_moving_H_xyz": "H 0.00 0.00 0.00; O -0.30 -1.09 -0.30; O 0.04 1.30 -0.04; In -1.84 1.02 -0.83; Ga 0.68 -1.32 -1.80; O -1.40 -0.06 2.00; Zn -0.29 1.59 1.92; In -1.96 -2.02 0.72; O 0.71 0.20 -2.83; O 2.79 1.20 -0.67; In 1.24 2.04 -2.02; Ga 3.21 -0.50 -0.26; O -3.32 -0.36 -0.08; O 2.49 -1.69 -1.50; O 2.94 -1.01 1.49", "imaginary_wavenumber_cm⁻¹": 868}, "end": {"hydrogen_is": "a hydroxyl", "hydrogen": [{"nearest_O_Å": 0.991, "next_O_Å": 1.85, "between_those_O_Å": 2.62, "nearest_O's_metals": "Ga at 1.87 Å (4 O), In at 2.29 Å (5 O), In at 2.45 Å (6 O)", "Bader_charge_e": 0.63}]}, "end_over_the_start_eV": {"r²SCAN": 0.58, "HSE06": 0.6, "DD-PBE0": 0.61, "HISS": 0.67, "HSE06, relaxed": 0.6}, "barrier_eV": {"r²SCAN": 0.98, "HSE06": 1.02, "DD-PBE0": 1.04, "HISS": 1.19, "HSE06, relaxed": 1.02}, "barrier's_range_across_methods": {"eV": 0.21, "percent_of_their_mean": 20}, "zero-point_change_eV": -0.14, "rates": {"100 °C": {"prefactor_THz": 1600.0, "log10_of_the_rate_per_second": {"r²SCAN": 2.0, "HSE06": 1.5, "DD-PBE0": 1.2, "HISS": -0.8, "HSE06, relaxed": 1.5}, "range_in_decades": 2.8, "H's_rate_over_D's": 4.3}, "250 °C": {"prefactor_THz": 470.0, "log10_of_the_rate_per_second": {"r²SCAN": 5.3, "HSE06": 4.9, "DD-PBE0": 4.7, "HISS": 3.2, "HSE06, relaxed": 4.9}, "range_in_decades": 2.0, "H's_rate_over_D's": 2.8}, "400 °C": {"prefactor_THz": 260.0, "log10_of_the_rate_per_second": {"r²SCAN": 7.1, "HSE06": 6.8, "DD-PBE0": 6.6, "HISS": 5.5, "HSE06, relaxed": 6.8}, "range_in_decades": 1.6, "H's_rate_over_D's": 2.3}}}, {"hop": "the proton moves to another O", "saddles_on_the_way": 1, "H_moves_Å": [2.52], "film's_change": {"furthest_move": "O by 0.53 Å", "move_over_0.5_Å": "1 O", "bonds_broken": "1 In–O"}, "saddle": {"its_unstable_mode_moves_most": "H", "hydrogen": [{"nearest_O_Å": 1.214, "next_O_Å": 1.29, "between_those_O_Å": 2.39, "nearest_O's_metals": "Zn at 2.02 Å (5 O), In at 2.06 Å (5 O)", "Bader_charge_e": 0.59}], "atoms_within_3.5_Å_of_the_moving_H_xyz": "H 0.00 0.00 0.00; O -0.70 -0.29 0.95; O 0.36 0.94 -0.81; Zn 0.19 1.52 1.19; In -1.38 0.31 -1.75; O -0.40 -1.69 -1.58; O 1.96 1.27 2.04; In -1.44 -1.35 2.56; In -1.81 -2.74 -0.49; O -3.05 -0.90 -1.08; Ga 0.93 -1.79 -2.77", "imaginary_wavenumber_cm⁻¹": 1347}, "end": {"hydrogen_is": "a hydroxyl", "hydrogen": [{"nearest_O_Å": 0.981, "next_O_Å": 1.83, "between_those_O_Å": 2.69, "nearest_O's_metals": "Zn at 2.07 Å (4 O), In at 2.12 Å (5 O)", "Bader_charge_e": 0.6}]}, "end_over_the_start_eV": {"r²SCAN": 0.01, "HSE06": 0.02, "DD-PBE0": 0.03, "HISS": 0.05, "HSE06, relaxed": 0.02}, "barrier_eV": {"r²SCAN": 1.29, "HSE06": 1.33, "DD-PBE0": 1.34, "HISS": 1.47, "HSE06, relaxed": 1.32}, "barrier's_range_across_methods": {"eV": 0.18, "percent_of_their_mean": 13}, "zero-point_change_eV": -0.15, "rates": {"100 °C": {"prefactor_THz": 4200.0, "log10_of_the_rate_per_second": {"r²SCAN": -1.8, "HSE06": -2.3, "DD-PBE0": -2.5, "HISS": -4.2, "HSE06, relaxed": -2.2}, "range_in_decades": 2.4, "H's_rate_over_D's": 9.3}, "250 °C": {"prefactor_THz": 570.0, "log10_of_the_rate_per_second": {"r²SCAN": 2.3, "HSE06": 2.0, "DD-PBE0": 1.8, "HISS": 0.6, "HSE06, relaxed": 2.0}, "range_in_decades": 1.7, "H's_rate_over_D's": 3.8}, "400 °C": {"prefactor_THz": 250.0, "log10_of_the_rate_per_second": {"r²SCAN": 4.7, "HSE06": 4.5, "DD-PBE0": 4.3, "HISS": 3.4, "HSE06, relaxed": 4.5}, "range_in_decades": 1.3, "H's_rate_over_D's": 2.7}}}]}, {"charge": "−1", "start": {"hydrogen_is": "H on metal", "hydrogen": [{"nearest_O_Å": 2.877, "its_metals": "In at 1.74 Å (5 O)", "Bader_charge_e": -0.36}]}, "search": "22 relaxations at neighbouring places, 12 NEBs and 14 saddles", "ionising": "It can give electrons to the conduction band, as it becomes a hydroxyl. In r²SCAN the lowest such way found has its top 0.99 eV over the start. That is only an upper bound, and has no rate, since the band lies well over its true edge at this k-point.", "hops": [{"hop": "H moves among the metals", "saddles_on_the_way": 1, "H_moves_Å": [4.02], "film's_change": {"furthest_move": "O by 1.30 Å", "move_over_0.5_Å": "3 O", "bonds_broken": "2 In–O"}, "saddle": {"its_unstable_mode_moves_most": "H", "hydrogen": [{"nearest_O_Å": 2.342, "its_metals": "In at 1.73 Å (4 O), Ga at 2.01 Å (4 O)", "Bader_charge_e": -0.4}], "atoms_within_3.5_Å_of_the_moving_H_xyz": "H 0.00 0.00 0.00; In -1.39 1.03 -0.05; Ga 1.15 -1.46 0.77; O 2.30 -0.37 -0.21; O 0.25 -2.31 -0.64; O 0.22 -0.91 2.26; O 0.25 2.40 -0.70; In 1.58 1.01 -1.77; O -2.39 -0.75 -0.79; Ga -1.60 -2.34 -0.55; Zn 0.69 0.90 2.83; O 1.95 1.96 1.82; Zn -1.52 -1.62 2.62", "imaginary_wavenumber_cm⁻¹": 201}, "end": {"hydrogen_is": "H on metal", "hydrogen": [{"nearest_O_Å": 2.16, "its_metals": "In at 1.74 Å (4 O), Zn at 1.96 Å (4 O)", "Bader_charge_e": -0.39}]}, "end_over_the_start_eV": {"r²SCAN": 0.63, "HSE06": 0.62, "DD-PBE0": 0.64, "HISS": 0.76, "HSE06, relaxed": 0.61}, "barrier_eV": {"r²SCAN": 0.96, "HSE06": 0.91, "DD-PBE0": 0.92, "HISS": 1.01, "HSE06, relaxed": 0.91}, "barrier's_range_across_methods": {"eV": 0.1, "percent_of_their_mean": 10}, "zero-point_change_eV": -0.01, "rates": {"100 °C": {"prefactor_THz": 3.9, "log10_of_the_rate_per_second": {"r²SCAN": -0.3, "HSE06": 0.3, "DD-PBE0": 0.2, "HISS": -1.0, "HSE06, relaxed": 0.3}, "range_in_decades": 1.3, "H's_rate_over_D's": 1.0}, "250 °C": {"prefactor_THz": 4.0, "log10_of_the_rate_per_second": {"r²SCAN": 3.4, "HSE06": 3.8, "DD-PBE0": 3.7, "HISS": 2.9, "HSE06, relaxed": 3.8}, "range_in_decades": 0.9, "H's_rate_over_D's": 1.1}, "400 °C": {"prefactor_THz": 4.0, "log10_of_the_rate_per_second": {"r²SCAN": 5.4, "HSE06": 5.8, "DD-PBE0": 5.7, "HISS": 5.1, "HSE06, relaxed": 5.8}, "range_in_decades": 0.7, "H's_rate_over_D's": 1.1}}}, {"hop": "H moves among the metals", "saddles_on_the_way": 1, "H_moves_Å": [4.11], "film's_change": {"furthest_move": "O by 0.75 Å", "move_over_0.5_Å": "1 O", "bonds_broken": "1 In–O"}, "saddle": {"its_unstable_mode_moves_most": "H", "hydrogen": [{"nearest_O_Å": 2.384, "its_metals": "In at 1.85 Å (4 O), Zn at 1.94 Å (4 O)", "Bader_charge_e": -0.42}], "atoms_within_3.5_Å_of_the_moving_H_xyz": "H 0.00 0.00 0.00; In -0.87 -0.68 1.49; Zn -1.03 0.39 -1.59; O -2.06 1.19 -0.10; Zn 2.03 -0.83 1.03; O 0.44 -2.29 0.70; O -0.54 -1.47 -2.04; O 0.64 0.31 2.52; Ga 0.82 -2.24 -1.13; O 0.04 2.14 -1.57; O 2.26 -1.07 -1.04; In 1.87 2.25 -0.70; O 2.80 1.13 0.83; In -1.17 3.28 -0.13", "imaginary_wavenumber_cm⁻¹": 95}, "end": {"hydrogen_is": "H on metal", "hydrogen": [{"nearest_O_Å": 2.433, "its_metals": "In at 2.00 Å (5 O), Zn at 2.00 Å (5 O)", "Bader_charge_e": -0.49}]}, "end_over_the_start_eV": {"r²SCAN": 0.89, "HSE06": 0.91, "DD-PBE0": 0.92, "HISS": 1.05, "HSE06, relaxed": 0.91}, "barrier_eV": {"r²SCAN": 1.37, "HSE06": 1.36, "DD-PBE0": 1.36, "HISS": 1.41, "HSE06, relaxed": 1.35}, "barrier's_range_across_methods": {"eV": 0.06, "percent_of_their_mean": 4}, "zero-point_change_eV": 0.0, "rates": {"100 °C": {"prefactor_THz": 5.6, "log10_of_the_rate_per_second": {"r²SCAN": -5.7, "HSE06": -5.6, "DD-PBE0": -5.6, "HISS": -6.3, "HSE06, relaxed": -5.5}, "range_in_decades": 0.8, "H's_rate_over_D's": 1.0}, "250 °C": {"prefactor_THz": 5.7, "log10_of_the_rate_per_second": {"r²SCAN": -0.4, "HSE06": -0.3, "DD-PBE0": -0.4, "HISS": -0.8, "HSE06, relaxed": -0.3}, "range_in_decades": 0.6, "H's_rate_over_D's": 1.0}, "400 °C": {"prefactor_THz": 5.7, "log10_of_the_rate_per_second": {"r²SCAN": 2.5, "HSE06": 2.6, "DD-PBE0": 2.6, "HISS": 2.2, "HSE06, relaxed": 2.6}, "range_in_decades": 0.4, "H's_rate_over_D's": 1.0}}}]}], "note_on_the_runs": "A run of rough relaxations has up to four, with the time of all and the steps of the longest.", "run_times": ["rough r²SCAN relaxations of a search, in our DFT code, 11 runs (169 atoms): 76 to 728 s each on 8 vCPUs (AMD EPYC).", "rough r²SCAN bands, with their saddles and descents, in our DFT code, 32 runs (169 atoms): 211 to 2,572 s each on 8 vCPUs (AMD EPYC, Intel Xeon).", "r²SCAN saddle search and single point, in our DFT code, 6 runs (169 atoms): 231 to 364 s each on 8 vCPUs (AMD EPYC).", "single points in HSE06, DD-PBE0, HISS, with the search for lower states, in our DFT code, 9 runs (169 atoms): 40 to 60 s each on one H200.", "HSE06 saddle search and single point, in our DFT code, 5 runs (169 atoms): 29 to 43 s each on one H200.", "r²SCAN relaxation and single point, in our DFT code, 5 runs (169 atoms): 238 to 295 s each on 8 vCPUs (AMD EPYC).", "HSE06 relaxation and single point, in our DFT code, 5 runs (169 atoms): 22 to 30 s each on one H200.", "the whole cell's rough r²SCAN force constants, by finite differences, in our DFT code, 7 runs (169 atoms): 171 to 229 s each on one H200.", "single points in HSE06, DD-PBE0, HISS, with the search for lower states, in our DFT code (169 atoms): 46 s on one H100."]}